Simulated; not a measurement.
{"formula": "BaCaMg2", "space_group": "P4/mmm", "property": "relaxed structure and formation energy", "method": {"name": "r²SCAN", "program": "dft", "known_error": "On alloys and other crystals with few anions or none in our tests, it missed measured formation enthalpies by 0.05 eV per atom and volumes by 1.5% on average. Its competing phases and elements may have used any of our builds. Put on one zero, their energies agreed within 0.13 meV per atom in nine of ten, but about one magnetic run in fifty ended in another state."}, "notes": ["The hull is built from a list of measured and predicted phases of these elements, in the same method. Most of those were relaxed by a learned potential and then loosely by DFT, which in a few left the potential's cell as it was.", "The states at the Fermi level are averaged over about 0.1 eV.", "The formation energy is relative to bcc Ba, fcc Ca and hcp Mg."], "values": {"formation_energy_eV_per_atom": -0.057, "energy_above_hull_meV_per_atom": 41, "cohesive_energy_eV_per_atom": 1.94, "band_gap_eV": 0.0, "states_at_fermi_level_per_eV_per_atom": 0.77, "unenhanced_sommerfeld_coefficient_mJ_per_K2_per_mol_of_atoms": 1.81, "density_g_per_cm3": 2.58, "volume_Å3_per_atom": 36.38, "magnetic_order": "none", "dimensions_of_bonding": 3, "is_polar": false, "nearest_neighbours_Å": {"Ca–Mg": 3.44, "Ba–Mg": 3.81}, "neighbours": {"Ba": "8 Mg at 3.81 Å, 4 Ba at 4.17 Å and 2 Ca at 4.18 Å", "Ca": "8 Mg at 3.44 Å, 4 Ca at 4.17 Å and 2 Ba at 4.18 Å", "Mg": "4 Ca at 3.44 Å, 1 Mg at 3.53 Å and 4 Ba at 3.81 Å"}, "lowest_mixture_of_other_formulas": [{"formula": "CaMg2", "space_group": "P6_3/mmc", "share_of_atoms": 0.75, "formation_energy_eV_per_atom": -0.131, "structure_is_from": "the Materials Project"}, {"formula": "Ba", "share_of_atoms": 0.25}], "energy_above_that_mixture_meV_per_atom": 41}, "structure": {"cell": {"a": 4.174, "c": 8.354}, "sites": [["Ba", "1a", 0, 0, 0], ["Ca", "1b", 0, 0, 0.5], ["Mg", "2h", 0.5, 0.5, 0.2886]], "relaxed_in": "r²SCAN", "before_relaxation": {"source": "a calculated one from the Alexandria database", "space_group": "Pmmm", "cell": {"a": 4.074, "b": 4.297, "c": 8.252}, "sites": [["Ba", "1a", 0, 0, 0], ["Ca", "1c", 0, 0, 0.5], ["Mg", "2t", 0.5, 0.5, 0.2863]]}}, "notes_on_the_results": {"notes": ["DFT reaches this structure both by itself and after a learned potential has taken the relaxation's first steps. No distortion of lower symmetry was looked for, except any that an order of spins or orbitals brings, so the crystal may be unstable against one.", "The crystal's relaxation began in space group Pmmm with 4 atoms in the primitive cell, and ended within 0.03 Å of the higher symmetry of space group P4/mmm.", "No other structure of this formula was found to lie lower.", "No moments survive from a start with parallel spins."]}, "run_times": {"relaxation_and_ground_state": ["The learned potential PET-MAD, first guess at the structure, which DFT may not use (4 atoms): 16 s on 4 vCPUs (AMD EPYC).", "r²SCAN single point, 4 runs (4 atoms): from 7 s (216 k-points, light settings) to 13 s (64 k-points, spin-polarised) on 4 vCPUs (AMD EPYC), summing to 42 s.", "r²SCAN relaxation, 2 runs (4 atoms): 10 s (100 k-points, 4 steps) and 17 s (252 k-points, 7 steps) on 4 vCPUs (AMD EPYC).", "r²SCAN relaxation (4 atoms, 1,452 k-points, 6 steps): 17 s on 16 vCPUs (AMD EPYC).", "r²SCAN single point with band energies (4 atoms, 294 k-points, bands at 160 k-points): 10 s on 4 vCPUs (AMD EPYC).", "Together these used 11 vCPU-minutes."]}}